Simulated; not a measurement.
{"formula": "Rb(H2SeO3)(HSeO3)", "space_group": "P2_12_12_1", "property": "the gap, split-off energies, and Rashba and valley splittings of an insulator", "method": {"name": "a study of the band edges with spin–orbit coupling, starting from the crystal as relaxed in r²SCAN", "program": "dft", "settings": {"functional": "r2SCAN"}, "run_in": "r²SCAN with spin–orbit coupling", "as_run": ["The DFT code calculated the crystal again in r²SCAN with spin–orbit coupling, self-consistently and with no atom moved."], "in_general": "The DFT code finds the band edges self-consistently with spin–orbit coupling, on the ground state's structure. A Rashba or other linear coefficient is half the slope at which the spins' branches part, from where time reversal joins them. In r²SCAN, split-off energies lie typically 5% under the measurements in Carrier and Wei (arXiv:cond-mat/0403409). One giant Rashba splitting matches Sakano's photoemission (arXiv:1205.3005). The gaps are too narrow. The DFT code gives the levels and spins. Our own scripts take their differences and slopes, and take the crystal field out of a split-off energy by Hopfield's model."}, "notes": ["The DFT code calculated the crystal again in r²SCAN with spin–orbit coupling, self-consistently and with no atom moved."], "values": {"band_gap_with_spin–orbit_coupling_in_r²SCAN_in_eV": 4.62, "split-off_energy_of_the_valence_edge_in_r²SCAN_in_eV": null, "spin_splitting_at_the_valence_edge_in_r²SCAN_in_meV": 0, "linear_coefficient_of_the_valence_edge's_spin_splitting_in_r²SCAN_in_eV_Å": null, "share_of_Rashba's_pattern_in_the_valence_edge's_spins_in_r²SCAN_in_%": null, "share_of_the_valence_edge's_spins_on_one_axis_in_r²SCAN_in_%": null, "overall_share_of_the_valence_edge's_spins_on_one_axis_in_r²SCAN_in_%": null, "split-off_energy_of_the_conduction_edge_in_r²SCAN_in_eV": null, "spin_splitting_at_the_conduction_edge_in_r²SCAN_in_meV": 7, "linear_coefficient_of_the_conduction_edge's_spin_splitting_in_r²SCAN_in_eV_Å": 0.06, "share_of_Rashba's_pattern_in_the_conduction_edge's_spins_in_r²SCAN_in_%": 0, "share_of_the_conduction_edge's_spins_on_one_axis_in_r²SCAN_in_%": 77, "overall_share_of_the_conduction_edge's_spins_on_one_axis_in_r²SCAN_in_%": 76, "valley_splitting_of_the_valence_edge_in_r²SCAN_in_meV": 0}, "structure": {"cell": {"a": 5.941, "b": 6.268, "c": 17.84}, "sites": [["Rb", "4a", 0.016, 0.0224, 0.3341], ["H", "4a", 0.0269, 0.2485, 0.7174], ["H", "4a", 0.1502, 0.0416, 0.1375], ["H", "4a", 0.2275, 0.7041, 0.5158], ["Se", "4a", 0.0215, 0.9171, 0.9945], ["Se", "4a", 0.0378, 0.4476, 0.8557], ["O", "4a", 0.0276, 0.4461, 0.4129], ["O", "4a", 0.055, 0.72, 0.8311], ["O", "4a", 0.1742, 0.3234, 0.7879], ["O", "4a", 0.2053, 0.5654, 0.5444], ["O", "4a", 0.2389, 0.9025, 0.6773], ["O", "4a", 0.2437, 0.0721, 0.9769]], "relaxed_in": "r²SCAN", "starting_structure": "a measured one from the Crystallography Open Database"}, "notes_on_the_results": {"notes": ["Band gap with the coupling: 4.62 eV, indirect, from the zone-boundary point k = (0, 0.5, 0) to a point near k = (0.08, 0, 0), against 4.62 eV without it. At the valence edge's k-point the direct gap is only 52 meV wider. Here k is in the reciprocal axes of the conventional cell.", "Without the coupling, neither edge is a threefold level that lies clear of the other bands, so no split-off energy is given.", "Spins at the valence edge: the band's two branches lie within 1 meV of each other. At the zone-boundary point k = (0, 0.5, 0) the level is fourfold, or nearly, so no one linear coefficient describes it.", "Spins at the conduction edge: the band's two branches lie 7.0 meV apart. The edge lies 0.088 Å⁻¹ from Γ, where time reversal makes them meet, and 1.1 meV lower than the band there. Near Γ they part by 2αk, with a linear coefficient α of 0.06 eV Å along [1 0 0], under 0.05 along [0 1 0], and next to nothing at right angles to both. The spins point towards the point or away from it, in a radial pattern, one way where k lies along [0 1 0] and the other way where it lies across that. Their component along any one axis makes up at most 77% of their squared length, with each direction of k weighted by its splitting squared. Rashba's pattern makes up 0% of the spins' squared length, with the same weights."]}, "run_times": {"this_calculation": ["r²SCAN+SOC single point with band energies (48 atoms, 18 k-points, with a search for the band edges over many further k-points): 3.9 min on 16 vCPUs (AMD EPYC)."]}}